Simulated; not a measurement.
{"formula": "MgPd4", "space_group": "I4/m", "property": "electric field gradients and quadrupole couplings", "method": {"name": "r²SCAN", "program": "our DFT code", "known_error": "In our tests on 74 crystals, 83 quadrupole couplings of various elements lay typically 10% from the measured ones, and within 25% four times in five, though small ones can be far off."}, "notes": ["The gradients are for atoms at rest. Vzz is the tensor's principal value of largest size. A coupling is the size of eQVzz/h, for the isotope's tabulated quadrupole moment Q (Stone, IAEA, INDC(NDS)-0833, 2021).", "The gradient at Pd is what is left of large parts that cancel. In our repeats of gradients over 0.3 × 10²¹ V/m² that passed our other checks, our DFT code's and VASP's sizes differed by over a quarter at 3 of 36 sites of Pd and 12 of 55 of Pt."], "caution": "Some of these results are doubtful; see the notes after them.", "structure": {"cell": {"a": 6.177, "c": 3.967}, "sites": [["Mg", "2a", 0, 0, 0], ["Pd", "8h", 0.1991, 0.3992, 0]], "relaxed_in": "r²SCAN", "starting_structure": "a calculated one, made by putting other elements into a structure from the Materials Project or the Crystallography Open Database and relaxing it with the learned potential PET-OMat"}, "values": {"sites": {"Mg": {"Vzz_1e21_V_per_m2": 0.04, "asymmetry": 0.0, "Vzz_axis": "along c", "isotope": "25Mg", "quadrupole_coupling_size_MHz": 0.201, "highest_NQR_line_MHz": 0.06}, "Pd": {"Vzz_1e21_V_per_m2": 1.81, "asymmetry": 0.33, "isotope": "105Pd", "quadrupole_coupling_size_MHz": 28.8, "highest_NQR_line_MHz": 8.48}}}, "ground_state": {"method": "r²SCAN", "program": "our DFT code", "energy_above_hull_meV_per_atom": 1, "magnetic_order": "none"}, "notes_on_the_results": {"notes": ["At Pd, a coarser mesh of k-points may change the gradient by up to a quarter, or by 0.04 × 10²¹ V/m² where it is small."]}, "run_times": {"this_property": ["Our DFT code, r²SCAN single point with electric field gradients (5 atoms, 5,324 k-points): 13 s on 16 vCPUs (AMD EPYC).", "Our DFT code, r²SCAN single point with electric field gradients (5 atoms, 2,592 k-points): 18 s on 4 vCPUs (AMD EPYC).", "Together these used 4.7 vCPU-minutes."]}}